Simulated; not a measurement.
{"material": "amorphous ZrO₂ on monolayer WS₂", "family": "amorphous insulators on monolayer channels", "design": {"channel": "WS2", "host": "Zr", "guest": null, "share": 0.2, "nitrogen": 0}, "what": "one periodic stack of amorphous ZrO₂ and monolayer WS₂, with two interfaces", "formula": "W12Zr37H8O78S24", "method": "A stack is periodic, with one perfect trigonal prismatic sheet of 12 formula units between the two faces of a film of the insulator. The film was melted and quenched alone by the learned potential PET-MAD, with every mass set to 25 u, and four hydrogens on each face, which extra anions balance (two H₂O in an oxide). Restraints kept it within 21 Å, the anions apart, and each hydrogen on an anion near its face. That potential, with D3's dispersion, laid the sheet on the film and set the stack's height. Then r²SCAN+rVV10 relaxed its atoms for up to about eight steps at Γ, and r²SCAN at one other k-point lined up the sheet and the film's middle by the potentials at their atoms. The insulator's edges are medians over 6 cells of the glass alone, which PET-MAD quenched and r²SCAN relaxed. They are from PBE0 with 1/ε∞ of exact exchange, in one snapshot of PET-MAD's zero-point and 300 K vibrations. The sheet is cut from the 2H crystal, as r²SCAN+rVV10 relaxes that. Its edges are the free sheet's in HSE06, each moved as spin–orbit coupling moves r²SCAN's. The code is our DFT code, but for the crystal, the spin–orbit shifts and the glass's ε∞, which are VASP's.", "check_against_measurements": {"summary": "This method failed its check, against 20 barriers for holes by photoemission on MoS₂ and WS₂ of one or more layers. A change of insulator was 1.31 eV off (root mean square), where 0.5 was allowed and predicting no change gives 1.28. The values were 1.0 eV off, and the worst, one each of TiO₂ and ZnO, 2.5 eV. Three changes of channel on silica were 0.95 eV off, against 0.57. Six conduction edges by internal photoemission were from 0.4 eV too low to 1.4 eV too high. These figures are from before hydrogen was tethered to the anions in the melt. The channel's gap, which the barrier for electrons subtracts, is unchecked, as are the density, the permittivity and the bonds.", "properties": {}}, "caveats": ["The barriers rest on the dipoles of the film's faces, which the potential and the assumed amount of hydrogen set, and the standard errors leave that out. The potential feels no long-range field, and nothing keeps a film unpolarised. So a stack's barriers are for the film's middle, between faces whose own can differ by 2 eV. An insulator that is grown on a sheet may meet it quite differently, and its screening of the sheet's gap isn't included.", "A stack has a gap if r²SCAN gives it over 0.3 eV at its one k-point. The others are averaged in, and the mean is unsound if they are the majority.", "By our own rule, a cell is partly crystallised if its cations' strongest Bragg peak is over half a perfect crystal's. Glassy ones have 0.15 to 0.4 of it, and some lie between.", "The hybrid's gaps of these glasses can miss those of real films by about 2 eV either way. Silica's is 9.9 eV against a measured 8.9 (Afanas'ev and Stesmans, 2000).", "The quick quench leaves defects in some films, such as molecules of water, or silicon with under four anions."], "against_photoemission": "In this design's mean, the barrier for holes is 0.22 eV below one group's measured value.", "this_stack": {"electron_barrier_ev": 1.307, "hole_barrier_ev": 2.051, "r2scan_gap_at_one_k_point_ev": 2.465}, "mean_of_all_stacks": {"electron_barrier_ev": 1.363, "hole_barrier_ev": 1.994, "percent_with_a_gap": 100.0}, "partly_crystallised": false, "strongest_bragg_peak_of_the_cations": 0.311, "closest_pair_across_without_hydrogen": {"atoms": "S–O", "angstrom": 2.99}, "hydrogens_on_no_anion": 0, "oxygens_with_two_or_more_hydrogens": 0, "quench_ps": 14.7, "structure_from_learned_potential": {"lattice_angstrom": [[10.97, 0.0, 0.0], [-5.485, 9.5, 0.0], [0.0, 0.0, 23.688]], "sites_fractional": [["W", 0.1791, 0.6879, 0.0649], ["S", 0.8473, 0.356, 0.9998], ["S", 0.8466, 0.3555, 0.1311], ["W", 0.3466, 0.0222, 0.0638], ["S", 0.0134, 0.6872, 0.9985], ["S", 0.0136, 0.6893, 0.1307], ["W", 0.1797, 0.1882, 0.0636], ["S", 0.8461, 0.8548, 0.9979], ["S", 0.8466, 0.8551, 0.13], ["W", 0.3475, 0.522, 0.064], ["S", 0.0124, 0.1888, 0.9982], ["S", 0.0136, 0.1874, 0.1302], ["W", 0.514, 0.8554, 0.0642], ["S", 0.179, 0.5214, 0.9992], ["S", 0.1814, 0.5217, 0.1301], ["W", 0.5134, 0.3551, 0.064], ["S", 0.1798, 0.021, 0.9977], ["S", 0.18, 0.0216, 0.1296], ["W", 0.6802, 0.6883, 0.0643], ["S", 0.3471, 0.3557, 0.9979], ["S", 0.3463, 0.355, 0.1297], ["W", 0.8468, 0.0215, 0.0642], ["S", 0.5146, 0.6895, 0.9984], ["S", 0.5129, 0.6889, 0.13], ["W", 0.6802, 0.1885, 0.065], ["S", 0.345, 0.853, 0.9991], ["S", 0.3479, 0.857, 0.1294], ["W", 0.8468, 0.5223, 0.065], ["S", 0.5146, 0.1883, 0.9983], ["S", 0.5125, 0.1881, 0.1303], ["W", 0.0128, 0.8544, 0.064], ["S", 0.6808, 0.5217, 0.9984], ["S", 0.6792, 0.5217, 0.1305], ["W", 0.013, 0.3545, 0.0651], ["S", 0.6806, 0.023, 0.9991], ["S", 0.6801, 0.0214, 0.1305], ["O", 0.6338, 0.7082, 0.8527], ["O", 0.7168, 0.9878, 0.8694], ["O", 0.0425, 0.2151, 0.3937], ["Zr", 0.4202, 0.2484, 0.3645], ["O", 0.225, 0.0818, 0.3826], ["O", 0.8637, 0.3319, 0.4385], ["O", 0.8035, 0.2919, 0.8782], ["Zr", 0.8317, 0.3662, 0.5978], ["O", 0.7003, 0.3893, 0.6572], ["O", 0.7413, 0.7277, 0.6269], ["O", 0.1643, 0.4929, 0.7293], ["Zr", 0.4846, 0.958, 0.3444], ["O", 0.5549, 0.9515, 0.7799], ["O", 0.8592, 0.5862, 0.4274], ["O", 0.4484, 0.0939, 0.4134], ["O", 0.9389, 0.9245, 0.8263], ["Zr", 0.0002, 0.5424, 0.4581], ["Zr", 0.6715, 0.5378, 0.4799], ["Zr", 0.6236, 0.8969, 0.4481], ["Zr", 0.6219, 0.1961, 0.696], ["O", 0.6673, 0.6741, 0.4215], ["O", 0.6344, 0.8761, 0.6672], ["O", 0.141, 0.7459, 0.4925], ["O", 0.6456, 0.3362, 0.5169], ["Zr", 0.9574, 0.2914, 0.72], ["O", 0.7546, 0.2417, 0.7655], ["O", 0.4615, 0.2287, 0.719], ["O", 0.5002, 0.934, 0.2636], ["O", 0.4028, 0.6823, 0.7782], ["O", 0.9375, 0.5194, 0.5415], ["Zr", 0.1907, 0.4233, 0.3814], ["O", 0.452, 0.0074, 0.6826], ["Zr", 0.0182, 0.0186, 0.3922], ["Zr", 0.3275, 0.7873, 0.5405], ["O", 0.378, 0.5107, 0.431], ["Zr", 0.702, 0.0426, 0.5868], ["O", 0.5934, 0.3724, 0.4112], ["O", 0.0506, 0.917, 0.4561], ["O", 0.2701, 0.8471, 0.3625], ["O", 0.3572, 0.6225, 0.5461], ["Zr", 0.8362, 0.906, 0.6804], ["O", 0.4912, 0.1576, 0.3066], ["O", 0.1839, 0.7382, 0.6075], ["Zr", 0.9438, 0.2116, 0.4769], ["O", 0.3687, 0.6569, 0.6584], ["O", 0.1016, 0.2473, 0.6798], ["O", 0.555, 0.8163, 0.368], ["Zr", 0.6508, 0.2208, 0.4457], ["O", 0.6404, 0.4994, 0.7696], ["Zr", 0.4997, 0.6075, 0.3584], ["O", 0.9074, 0.8683, 0.34], ["O", 0.8386, 0.7009, 0.5228], ["Zr", 0.0888, 0.6217, 0.6896], ["O", 0.8704, 0.6099, 0.8584], ["Zr", 0.7954, 0.7135, 0.818], ["O", 0.5227, 0.2159, 0.8382], ["Zr", 0.1538, 0.651, 0.3153], ["O", 0.3664, 0.2736, 0.506], ["O", 0.0651, 0.4241, 0.3081], ["O", 0.3004, 0.1316, 0.6252], ["O", 0.3487, 0.0039, 0.5204], ["Zr", 0.5441, 0.6982, 0.5999], ["O", 0.5407, 0.55, 0.5361], ["Zr", 0.9076, 0.4625, 0.8312], ["Zr", 0.7013, 0.5649, 0.685], ["O", 0.664, 0.0717, 0.392], ["O", 0.8545, 0.9947, 0.4494], ["Zr", 0.4411, 0.1863, 0.5586], ["O", 0.9636, 0.6312, 0.315], ["O", 0.3424, 0.3753, 0.8554], ["O", 0.677, 0.0791, 0.4975], ["Zr", 0.294, 0.4467, 0.6761], ["Zr", 0.4537, 0.321, 0.7933], ["O", 0.8159, 0.7488, 0.7328], ["Zr", 0.0087, 0.7237, 0.5743], ["O", 0.3428, 0.3681, 0.3435], ["O", 0.2535, 0.3544, 0.5945], ["Zr", 0.249, 0.9345, 0.4399], ["O", 0.6855, 0.8549, 0.5335], ["O", 0.353, 0.6303, 0.8858], ["O", 0.4225, 0.845, 0.4614], ["O", 0.0604, 0.2739, 0.7968], ["O", 0.0056, 0.4314, 0.6459], ["Zr", 0.2465, 0.4837, 0.812], ["O", 0.2473, 0.106, 0.7794], ["O", 0.052, 0.9242, 0.5775], ["Zr", 0.8997, 0.9109, 0.5232], ["Zr", 0.3193, 0.4316, 0.5128], ["O", 0.9401, 0.5016, 0.7467], ["O", 0.2323, 0.8153, 0.7238], ["Zr", 0.4436, 0.8284, 0.7132], ["O", 0.2282, 0.7174, 0.2379], ["O", 0.878, 0.2377, 0.5547], ["O", 0.6376, 0.5777, 0.3135], ["O", 0.4821, 0.9543, 0.8887], ["O", 0.8758, 0.0623, 0.7355], ["O", 0.6084, 0.1695, 0.5991], ["O", 0.067, 0.9948, 0.6931], ["O", 0.1254, 0.4036, 0.4763], ["O", 0.0554, 0.1394, 0.5235], ["O", 0.1023, 0.5224, 0.8473], ["O", 0.5085, 0.5239, 0.6562], ["Zr", 0.5217, 0.8029, 0.8457], ["O", 0.9244, 0.6362, 0.6496], ["Zr", 0.116, 0.1414, 0.6087], ["O", 0.7933, 0.1876, 0.6596], ["Zr", 0.0521, 0.0887, 0.7779], ["O", 0.3369, 0.3994, 0.7516], ["Zr", 0.6483, 0.1325, 0.8403], ["Zr", 0.8203, 0.6625, 0.3523], ["O", 0.4993, 0.8819, 0.5856], ["O", 0.1383, 0.5777, 0.3995], ["O", 0.8855, 0.0171, 0.6051], ["Zr", 0.275, 0.0284, 0.7057], ["O", 0.3206, 0.5942, 0.3276], ["H", 0.4191, 0.8617, 0.2431], ["H", 0.2308, 0.6531, 0.2108], ["H", 0.4992, 0.157, 0.2662], ["H", 0.9643, 0.3665, 0.3097], ["H", 0.8033, 0.9877, 0.8614], ["H", 0.3533, 0.3784, 0.896], ["H", 0.2733, 0.6328, 0.9018], ["H", 0.3938, 0.9518, 0.8926]]}, "structure_after_r2scan": {"lattice_angstrom": [[10.97, 0.0, 0.0], [-5.485, 9.5, 0.0], [0.0, 0.0, 23.688]], "sites_fractional": [["W", 0.1878, 0.7563, 0.0623], ["S", 0.8552, 0.4238, 0.9958], ["S", 0.8556, 0.4224, 0.1283], ["W", 0.3551, 0.0896, 0.0621], ["S", 0.0218, 0.7558, 0.9956], ["S", 0.0218, 0.756, 0.1288], ["W", 0.1881, 0.2556, 0.0615], ["S", 0.8557, 0.9219, 0.9955], ["S", 0.8551, 0.9227, 0.1281], ["W", 0.3565, 0.5896, 0.0612], ["S", 0.0213, 0.2552, 0.9948], ["S", 0.0214, 0.2552, 0.1278], ["W", 0.5218, 0.9228, 0.0621], ["S", 0.1879, 0.5897, 0.996], ["S", 0.1885, 0.5873, 0.1268], ["W", 0.5226, 0.4227, 0.0618], ["S", 0.1884, 0.0887, 0.9955], ["S", 0.1884, 0.0898, 0.1282], ["W", 0.6888, 0.7559, 0.0619], ["S", 0.3559, 0.4221, 0.9956], ["S", 0.3553, 0.4227, 0.1277], ["W", 0.8551, 0.0889, 0.0615], ["S", 0.5236, 0.7577, 0.9955], ["S", 0.5217, 0.7556, 0.1281], ["W", 0.689, 0.2561, 0.0618], ["S", 0.3538, 0.9224, 0.9965], ["S", 0.3552, 0.9231, 0.1284], ["W", 0.8556, 0.5896, 0.0622], ["S", 0.5221, 0.2555, 0.9954], ["S", 0.5224, 0.2561, 0.1282], ["W", 0.0219, 0.9222, 0.062], ["S", 0.6892, 0.5895, 0.9955], ["S", 0.6885, 0.5893, 0.1283], ["W", 0.0206, 0.421, 0.0614], ["S", 0.6877, 0.0889, 0.9959], ["S", 0.689, 0.0893, 0.1281], ["O", 0.6377, 0.6827, 0.847], ["O", 0.7263, 0.9615, 0.8719], ["O", 0.0352, 0.193, 0.3967], ["Zr", 0.4109, 0.2253, 0.3656], ["O", 0.2172, 0.0575, 0.3845], ["O", 0.8593, 0.3101, 0.4383], ["O", 0.7907, 0.2736, 0.8849], ["Zr", 0.8191, 0.3428, 0.6013], ["O", 0.6977, 0.3631, 0.6654], ["O", 0.7398, 0.7064, 0.6248], ["O", 0.148, 0.4664, 0.7323], ["Zr", 0.4815, 0.9398, 0.3436], ["O", 0.5785, 0.9313, 0.7775], ["O", 0.8528, 0.5634, 0.4281], ["O", 0.4431, 0.0741, 0.4147], ["O", 0.9415, 0.8878, 0.8282], ["Zr", 0.9939, 0.5197, 0.4593], ["Zr", 0.6638, 0.5145, 0.4792], ["Zr", 0.617, 0.8797, 0.4496], ["Zr", 0.6229, 0.1917, 0.7168], ["O", 0.6583, 0.6476, 0.42], ["O", 0.636, 0.8556, 0.6644], ["O", 0.1337, 0.7232, 0.4945], ["O", 0.644, 0.3225, 0.5155], ["Zr", 0.9571, 0.252, 0.7192], ["O", 0.8024, 0.2543, 0.7738], ["O", 0.449, 0.2195, 0.7113], ["O", 0.5238, 0.9314, 0.2641], ["O", 0.3973, 0.6644, 0.7774], ["O", 0.9316, 0.4934, 0.5433], ["Zr", 0.1803, 0.4011, 0.3823], ["O", 0.4679, 0.0053, 0.6907], ["Zr", 0.0105, 0.9962, 0.3944], ["Zr", 0.3187, 0.7663, 0.5435], ["O", 0.3683, 0.495, 0.4314], ["Zr", 0.691, 0.0229, 0.5924], ["O", 0.5908, 0.3509, 0.4091], ["O", 0.0441, 0.8956, 0.4584], ["O", 0.2683, 0.8263, 0.3641], ["O", 0.3511, 0.603, 0.5477], ["Zr", 0.8372, 0.881, 0.6787], ["O", 0.4766, 0.1343, 0.3065], ["O", 0.1741, 0.7173, 0.6101], ["Zr", 0.9335, 0.1894, 0.4807], ["O", 0.3677, 0.6373, 0.6596], ["O", 0.1047, 0.224, 0.6779], ["O", 0.5442, 0.7948, 0.3706], ["Zr", 0.6474, 0.2032, 0.4452], ["O", 0.6363, 0.4681, 0.7688], ["Zr", 0.4911, 0.5868, 0.358], ["O", 0.9004, 0.8436, 0.3428], ["O", 0.8308, 0.6783, 0.5223], ["Zr", 0.0742, 0.6037, 0.696], ["O", 0.8525, 0.5715, 0.8688], ["Zr", 0.8001, 0.6779, 0.8173], ["O", 0.5462, 0.1828, 0.8074], ["Zr", 0.1491, 0.6321, 0.316], ["O", 0.3695, 0.2611, 0.5037], ["O", 0.0572, 0.4036, 0.3086], ["O", 0.2922, 0.1033, 0.6224], ["O", 0.3395, 0.9838, 0.521], ["Zr", 0.5407, 0.6787, 0.5995], ["O", 0.5359, 0.5337, 0.5353], ["Zr", 0.9055, 0.4423, 0.834], ["Zr", 0.6968, 0.5434, 0.6843], ["O", 0.6567, 0.0519, 0.3922], ["O", 0.8466, 0.9717, 0.4518], ["Zr", 0.4389, 0.1672, 0.558], ["O", 0.9568, 0.6072, 0.3159], ["O", 0.3472, 0.3546, 0.8547], ["O", 0.6817, 0.0659, 0.4976], ["Zr", 0.2919, 0.4289, 0.6744], ["Zr", 0.4456, 0.2976, 0.7895], ["O", 0.7989, 0.7229, 0.7325], ["Zr", 1.0, 0.6981, 0.5739], ["O", 0.3354, 0.348, 0.3468], ["O", 0.2518, 0.3346, 0.5937], ["Zr", 0.2435, 0.9134, 0.4407], ["O", 0.6751, 0.8351, 0.5357], ["O", 0.3585, 0.6048, 0.8839], ["O", 0.4184, 0.8277, 0.4659], ["O", 0.0689, 0.242, 0.797], ["O", 0.9823, 0.4052, 0.6559], ["Zr", 0.2425, 0.4591, 0.812], ["O", 0.2508, 0.0836, 0.7799], ["O", 0.041, 0.8987, 0.5794], ["Zr", 0.8888, 0.8859, 0.5252], ["Zr", 0.3149, 0.414, 0.5122], ["O", 0.9444, 0.5627, 0.7596], ["O", 0.2404, 0.8002, 0.7207], ["Zr", 0.4479, 0.8141, 0.7122], ["O", 0.2422, 0.7348, 0.2444], ["O", 0.8763, 0.2176, 0.5608], ["O", 0.6293, 0.5596, 0.3121], ["O", 0.4872, 0.9362, 0.8834], ["O", 0.8773, 0.0342, 0.7364], ["O", 0.6054, 0.154, 0.5934], ["O", 0.0645, 0.9668, 0.6955], ["O", 0.1161, 0.3831, 0.478], ["O", 0.0519, 0.1178, 0.5233], ["O", 0.0967, 0.4882, 0.8498], ["O", 0.5042, 0.5026, 0.6544], ["Zr", 0.5275, 0.7777, 0.8433], ["O", 0.91, 0.6064, 0.6479], ["Zr", 0.1134, 0.1192, 0.606], ["O", 0.7688, 0.1578, 0.6674], ["Zr", 0.0504, 0.0525, 0.7801], ["O", 0.3382, 0.3846, 0.7499], ["Zr", 0.669, 0.1088, 0.8427], ["Zr", 0.8106, 0.6374, 0.3522], ["O", 0.4868, 0.8647, 0.5908], ["O", 0.1321, 0.5584, 0.4004], ["O", 0.8828, 0.9994, 0.6057], ["Zr", 0.2788, 0.0112, 0.7034], ["O", 0.3111, 0.5723, 0.3268], ["H", 0.4389, 0.8731, 0.2422], ["H", 0.2534, 0.6847, 0.2133], ["H", 0.4933, 0.1403, 0.2664], ["H", 0.956, 0.3464, 0.3094], ["H", 0.8077, 0.9505, 0.8657], ["H", 0.3729, 0.3846, 0.8935], ["H", 0.2859, 0.6091, 0.9055], ["H", 0.3975, 0.9312, 0.8794]]}, "definitions": "The barrier for holes is the channel's valence edge less the insulator's, and that for electrons is the insulator's conduction edge less the channel's. By our own rule, the glass's valence edge passes over one filled level for every 20 anions, which in oxides usually puts it 0.2 to 0.7 eV under the highest, and with nitrogen can put it further. Its conduction edge passes over up to as many empty levels that are spread over fewer than ten atoms.", "run_times": ["r²SCAN and HSE06 on the channel in our DFT code, 2 runs (3 to 12 atoms): 22 to 28 s each on 16 vCPUs (AMD EPYC, Intel Xeon).", "melt, quench and vibrations of the glass with PET-MAD, 6 runs (99 atoms): 888 to 1,535 s each on 4 vCPUs (AMD EPYC, Intel Xeon).", "r²SCAN relaxation of the glass in our DFT code, 6 runs (99 atoms): 70 to 394 s each on 16 vCPUs (AMD EPYC, Intel Xeon).", "levels of the glass in our DFT code, once with HSE06 and twice with dielectric-dependent PBE0, 6 runs (99 atoms): 195 to 486 s each on 16 vCPUs (AMD EPYC, Intel Xeon).", "melt and quench of the film with PET-MAD, 16 runs (123 atoms): 1,994 to 2,267 s each on 4 vCPUs (AMD EPYC).", "relaxation of the sheet on the film with PET-MAD and D3, 16 runs (159 atoms): 308 to 803 s each on 4 vCPUs (AMD EPYC, Intel Xeon).", "r²SCAN+rVV10 relaxation of the stack in our DFT code, 16 runs (159 atoms): 62 to 184 s each on 16 vCPUs (AMD EPYC, Intel Xeon)."]}